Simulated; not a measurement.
{"formula": "LaScMg6", "space_group": "P4/mmm", "property": "relaxed structure and formation energy", "method": {"name": "r²SCAN", "program": "dft", "known_error": "On alloys and other crystals with few anions or none in our tests, it missed measured formation enthalpies by 0.05 eV per atom and volumes by 1.5% on average. Its competing phases and elements may have used any of our builds. Put on one zero, their energies agreed within 0.13 meV per atom in nine of ten, but about one magnetic run in fifty ended in another state."}, "notes": ["A learned potential took the relaxation's first steps, and DFT finished it. No distortion of lower symmetry was looked for, except any that an order of spins or orbitals brings, so the crystal may be unstable against one.", "The hull is built from a list of measured and predicted phases of these elements, in the same method. Most of those were relaxed by a learned potential and then loosely by DFT, which in a few left the potential's cell as it was.", "In our tests the cohesive energies of 22 transition metals missed by 0.4 eV per atom on average, and a compound carries its elements' errors in proportion.", "The states at the Fermi level are averaged over about 0.1 eV.", "A label such as Mg1 counts that element's sites, in the structure's order.", "The formation energy is relative to double hcp La, hcp Sc (ferromagnetic in r²SCAN, unlike the real metal; the moments lower that metal by about 40 meV per Sc atom) and hcp Mg."], "values": {"formation_energy_eV_per_atom": -0.023, "energy_above_hull_meV_per_atom": 75, "cohesive_energy_eV_per_atom": 2.3, "band_gap_eV": 0.0, "states_at_fermi_level_per_eV_per_atom": 0.94, "unenhanced_sommerfeld_coefficient_mJ_per_K2_per_mol_of_atoms": 2.22, "density_g_per_cm3": 2.68, "volume_Å3_per_atom": 25.51, "magnetic_order": "none", "dimensions_of_bonding": 3, "is_polar": false, "nearest_neighbours_Å": {"Mg–Mg": 3.13, "Sc–Mg": 3.13, "La–Mg": 3.35}, "neighbours": {"La": "12 Mg (8 at 3.35 and 4 at 3.49 Å) [cuboctahedron]", "Sc": "12 Mg (8 at 3.13 and 4 at 3.49 Å) [distorted cuboctahedron]", "Mg1": "8 Mg at 3.35 Å and 4 La at 3.49 Å [cuboctahedron]", "Mg2": "8 Mg at 3.13 Å and 4 Sc at 3.49 Å [cuboctahedron]", "Mg3": "2 Sc at 3.13 Å, 8 Mg (2 at 3.13, 2 at 3.35 and 4 at 3.49 Å) and 2 La at 3.35 Å"}, "lowest_mixture_of_other_formulas": [{"formula": "La2Mg17", "space_group": "P6_3/mmc", "share_of_atoms": 0.432, "formation_energy_eV_per_atom": -0.093, "structure_is_from": "the Materials Project"}, {"formula": "LaMg3", "space_group": "Fm-3m", "share_of_atoms": 0.318, "formation_energy_eV_per_atom": -0.152, "structure_is_from": "the Materials Project"}, {"formula": "ScMg", "space_group": "Pm-3m", "share_of_atoms": 0.25, "formation_energy_eV_per_atom": -0.039, "structure_is_from": "the Materials Project"}], "energy_above_that_mixture_meV_per_atom": 75}, "structure": {"cell": {"a": 4.931, "c": 8.395}, "sites": [["La", "1a", 0, 0, 0], ["Sc", "1b", 0, 0, 0.5], ["Mg", "1c", 0.5, 0.5, 0], ["Mg", "1d", 0.5, 0.5, 0.5], ["Mg", "4i", 0, 0.5, 0.2701]], "relaxed_in": "r²SCAN", "before_relaxation": {"source": "a calculated one from the Alexandria database", "space_group": "P4/mmm", "cell": {"a": 4.711, "c": 9.216}, "sites": [["La", "1a", 0, 0, 0], ["Sc", "1b", 0, 0, 0.5], ["Mg", "1c", 0.5, 0.5, 0], ["Mg", "1d", 0.5, 0.5, 0.5], ["Mg", "4i", 0, 0.5, 0.2659]]}}, "notes_on_the_results": {"notes": ["Another structure of this formula, one from OQMD in space group P4/mmm too but with its atoms arranged differently, lies 51 meV per atom below the crystal. That structure has a formation energy of −0.074 eV per atom and 24.4 Å³ per atom, and is listed with 8 atoms in its primitive cell. On its own mesh of k-points, that structure's gap is zero in r²SCAN.", "No lower state came from starting with parallel or opposed spins."]}, "run_times": {"relaxation_and_ground_state": ["The learned potential PET-MAD, first guess at the structure, which DFT may not use (8 atoms): 8 s on 4 vCPUs (Intel Xeon).", "r²SCAN single point, 10 runs: from 11 s (8 atoms, 150 k-points, light settings) to 37 s (16 atoms, 96 k-points, spin-polarised, light settings) on 4 vCPUs (Intel Xeon), summing to 3.2 min.", "r²SCAN single point (16 atoms, 96 k-points, spin-polarised, light settings): 7 s on 16 vCPUs (AMD EPYC).", "r²SCAN relaxation, 2 runs (8 atoms, 192 k-points): 12 s (2 steps) and 40 s (6 steps) on 4 vCPUs (Intel Xeon).", "r²SCAN single point with band energies (8 atoms, 216 k-points, bands at 121 k-points): 7 s on 16 vCPUs (Intel Xeon).", "Together these used 21 vCPU-minutes."]}}